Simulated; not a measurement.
{"fragment": "CHNH2", "formula": "CH3N", "face": "η₂-CuAl(001)", "about": "Part of a network of reactions for the thermal atomic layer deposition of CuAl on itself. The slab was cut from the crystal at rev-vdW-DF2's lattice (a = 12.064, b = 4.085, c = 6.914 Å), and is 11.3 Å thick, with its lowest 70% of atoms held and Al and Cu outermost. That cell is monoclinic, with β = 124.9°. In rev-vdW-DF2 it had the lowest surface energy of 43 endings of 6 low-index faces that aren't polar, each in its smallest cell, at chemical potentials midway between those of the film's equilibria with its two neighbouring solids. In rev-vdW-DF2's tests of this slab with Cl, CO and an adatom, a finer k-mesh than the energies' moved an energy of adsorption by up to 0.02 eV (1.6%), a wider cell (where the site was the same) by 0.01 eV (1.1%), and more held layers by 0.05 eV (3.6%), where the percentages are of those energies' mean size. The film is taken to be this form of the crystal, though it may grow in another, or be amorphous.", "method": "Plane-wave PAW DFT. rev-vdW-DF2 made the structures and vibrations, from starts that learned potentials proposed, and r²SCAN+rVV10, optB88-vdW and RPBE are single points on those structures. optB88-vdW is close kin to rev-vdW-DF2, so their agreement shows little, and RPBE has no dispersion, so it binds large fragments too weakly. A star marks what is adsorbed. Each fragment is alone in its cell on a clean face, where a film that grows is crowded and rough. Energies are electronic, with no zero-point energy unless they say so. The slab is Al60Cu55, with its lowest 80 atoms held, in a cell of 1.23 nm² by 27.5 Å, with a dipole correction. Its k-mesh is 2×2 shifted for structures and 3×3 shifted for energies, which are extrapolated from a Gaussian smearing of 0.2 eV. Each energy had a search for lower electronic states. rev-vdW-DF2's also tested for a magnet, and the other methods have spin only where it found one. Free molecules and solids were relaxed in rev-vdW-DF2 too, in cells and meshes of their own, and each method has one cutoff for them and the slab. Atoms count as bonded within 1.22 times the sum of their covalent radii plus 0.1 Å, and hollows of different stacking aren't told apart. Wavenumbers are with the slab held still, so by the reduced mass the stretch of a bond to one of its atoms is too low, by up to about half where that atom is much the lighter.", "search": "The learned potential PET-MAD relaxed 40 starts, which were made by docking it at random sites. It then tried 16 changes to the lowest. Another learned potential relaxed 96 more starts. DFT relaxed 3 of the proposed structures.", "known_errors": ["Against 9 binding energies of H, O and small molecules on Ru, Rh and Ir, derived from measurements, the mean absolute error was 0.33 eV (29% of the mean size) in rev-vdW-DF2, 0.49 (43%) in r²SCAN+rVV10, 0.33 (29%) in optB88-vdW and 0.29 (25%) in RPBE. In rev-vdW-DF2, all of them were too strong. RPBE's error is mostly that of NH₃ and two alkanes, which it binds too weakly or not at all. In rev-vdW-DF2, 7 differences between them of over 0.2 eV (0.61 on average) were 25% off, and 100% had the right sign. So rev-vdW-DF2 missed our pass mark (0.2 eV and 25%, with differences under 50% off and 85% right in sign). Trends between faces are barely tested. No measured case had a halogen, a precursor or a large ligand, or was on Mo or a compound.", "A random 75 early fragments were searched again, about three times as hard and from another seed. In rev-vdW-DF2 that found a state over 0.1 eV lower (3% of a mean formation energy) in 6 of them, by at most 0.8 eV. The larger ones among them had had about 50 to 65 starts on PET-MAD, where later ones have 112."], "formation_energy_eV": {"reaction": "CH4(g) + NH3(g) → CHNH2* + 2 H2(g)", "rev-vdW-DF2": 0.86, "r²SCAN+rVV10": 1.12, "optB88-vdW": 0.73, "RPBE": 1.58, "range": "0.85 eV, 79% of their mean size (0.39 eV without RPBE)", "signs": "agree"}, "in_rev-vdW-DF2": {"bonded": "C to 2 Al; N to 1 Al", "bonds_to_the_slab_Å": {"C1–Al(s)": [2.04, 2.1], "N3–Al(s)": [2.07]}, "own_bonds_Å": {"C1–H2": 1.11, "C1–N3": 1.53, "N3–H4": 1.03, "N3–H5": 1.03}, "bader_charge_e": -1.44, "bader_charges_e": {"C1": -0.96, "H2": -0.01, "N3": -1.18, "H4": 0.36, "H5": 0.35}, "work_function_eV": {"clean": 4.09, "with_it": 3.7}, "largest_move_of_a_slab_atom_Å": 0.61, "poses_and_their_eV_above_it_on_the_structures_mesh": [["C to 2 Al; N to 1 Al", 0.0], ["C to 1 Al and 1 Cu; N to 1 Al", 0.41], ["C to 2 Al and 1 Cu; N to 1 Al", 0.52]], "structure_Å": "C1 0.00 0.00 1.53; H2 0.56 0.10 2.48; N3 -1.50 0.09 1.85; H4 -1.68 0.97 2.36; H5 -1.78 -0.67 2.49; Al(s) 0.46 1.42 0.13; Al(s) 0.53 -1.64 0.33; Al(s) -2.67 -0.04 0.16"}, "run_times": ["a search for a fragment's poses with the learned potential PET-MAD (120 atoms): 175 s on 16 vCPUs (Intel Xeon).", "relaxations with a learned potential, and not DFT (120 atoms): 22 s on one shared H100.", "rev-vdW-DF2 relaxation of a slab, 4 runs (115 to 120 atoms): 85 to 211 s each on 16 vCPUs (AMD EPYC, Intel Xeon).", "rev-vdW-DF2 single point on a slab, with a search for lower electronic states, 3 runs (115 to 120 atoms): 61 to 696 s each on 16 vCPUs (AMD EPYC, Intel Xeon).", "r²SCAN+rVV10 single point on a slab, with a search for lower electronic states, 2 runs (115 to 120 atoms): 171 to 915 s each on 16 vCPUs (AMD EPYC, Intel Xeon).", "optB88-vdW single point on a slab, with a search for lower electronic states, 2 runs (115 to 120 atoms): 143 to 266 s each on 16 vCPUs (Intel Xeon).", "RPBE single point on a slab, with a search for lower electronic states, 2 runs (115 to 120 atoms): 43 to 78 s each on 16 vCPUs (AMD EPYC, Intel Xeon).", "rev-vdW-DF2 force constants of an adsorbate by finite differences in the DFT code (120 atoms): 705 s on 16 vCPUs (AMD EPYC)."]}